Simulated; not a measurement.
{"formula": "Tl4Ta2S11", "space_group": "P-1", "property": "relaxed structure and ground state", "method": {"name": "MS2", "program": "VASP 6.6.1", "in_general": "The crystal is relaxed with density functional theory in VASP, a plane-wave PAW code, using MS2, a meta-GGA functional, with spin. DFT starts from a learned potential's guess (PET-MAD or PET-OMat) where that lies near the starting structure, and from the starting structure too where the guess goes far. A few collinear magnetic orders are tried wherever a moment survives, and the relaxation keeps the starting symmetry unless such an order lowers it. All this is at 0 K, for perfectly ordered crystals, without zero-point energy, spin–orbit coupling, a Hubbard U or long-range dispersion forces. VASP gives the energies, forces and stresses, and our own optimiser moves the atoms and the cell, with the stress corrected for the finite cutoff. In our tests, runs on one structure settled in states up to 0.17 eV per atom apart, and volumes were up to 8% too small.", "caveats": ["Spin–orbit coupling, which is left out, may narrow this gap. In our tests on 202 insulators with thallium, pooled over methods from PBE and r²SCAN to hybrids and G₀W₀, it took 0.15 eV off the gap in the median, and up to 1.0."]}, "structure": {"cell": {"a": 7.93, "b": 9.018, "c": 13.226, "alpha": 72.6, "beta": 89.24, "gamma": 85.05}, "sites": [["Tl", "2i", 0.0083, 0.2703, 0.3845], ["Tl", "2i", 0.2591, 0.5846, 0.9121], ["Tl", "2i", 0.2892, 0.0306, 0.93], ["Tl", "2i", 0.4449, 0.2418, 0.5217], ["Ta", "2i", 0.1626, 0.8872, 0.31], ["Ta", "2i", 0.3754, 0.6359, 0.1957], ["S", "2i", 0.0239, 0.3184, 0.6177], ["S", "2i", 0.0932, 0.9335, 0.7508], ["S", "2i", 0.1038, 0.5702, 0.1479], ["S", "2i", 0.1087, 0.8078, 0.1288], ["S", "2i", 0.1308, 0.1346, 0.1697], ["S", "2i", 0.2261, 0.955, 0.4576], ["S", "2i", 0.2306, 0.6004, 0.3882], ["S", "2i", 0.3934, 0.5119, 0.686], ["S", "2i", 0.4528, 0.3549, 0.2545], ["S", "2i", 0.4567, 0.8653, 0.2464], ["S", "2i", 0.4914, 0.2955, 0.9653]], "relaxed_in": "MS2", "starting_structure": "a measured one from the Crystallography Open Database", "before_relaxation": {"space_group": "P-1", "cell": {"a": 7.837, "b": 8.902, "c": 13.176, "alpha": 72.69, "beta": 88.74, "gamma": 85.67}, "sites": [["Tl", "2i", 0.0016, 0.2809, 0.382], ["Tl", "2i", 0.249, 0.5836, 0.9148], ["Tl", "2i", 0.2805, 0.0342, 0.9317], ["Tl", "2i", 0.4362, 0.2377, 0.5264], ["Ta", "2i", 0.1626, 0.8912, 0.3095], ["Ta", "2i", 0.3792, 0.6347, 0.1955], ["S", "2i", 0.027, 0.3195, 0.6167], ["S", "2i", 0.0966, 0.9327, 0.7501], ["S", "2i", 0.104, 0.5601, 0.1519], ["S", "2i", 0.107, 0.8018, 0.13], ["S", "2i", 0.1286, 0.1423, 0.1677], ["S", "2i", 0.2274, 0.9607, 0.4554], ["S", "2i", 0.2299, 0.5995, 0.3903], ["S", "2i", 0.3858, 0.5087, 0.6865], ["S", "2i", 0.4588, 0.3504, 0.2578], ["S", "2i", 0.4595, 0.8722, 0.243], ["S", "2i", 0.4888, 0.2976, 0.967]]}}, "values": {"volume_Å3_per_atom": 26.44, "density_g_per_cm3": 5.66, "formation_energy_eV_per_atom": -0.578, "band_gap_eV": 1.66, "least_direct_gap_eV": 1.71, "magnetic_order": "none"}, "measured": ["Measured at an unlisted temperature: a = 7.837 Å, b = 8.902 Å, c = 13.176 Å, α = 72.69°, β = 88.74° and γ = 85.67° (Teske and Bensch, Zeitschrift für anorganische und allgemeine Chemie 627, 385, 2001; COD 1535383). The relaxed volume is 2.7% larger. In the measured cell, the relaxed fractional coordinates put every atom within 0.11 Å of its measured place."], "notes_on_the_results": {"notes": ["Relaxed Tl₄Ta₂S₁₁: space group P-1, 34 atoms in the primitive cell, 26.44 Å³ per atom, 5.66 g/cm³", "Neighbours: Tl1 and Tl4 have 9 S at 2.99 to 3.71 Å [more S from 3.93 Å]. Tl2 has 7 S at 2.97 to 3.50 Å [1 more S at 3.77 Å]. Tl3 has 7 S at 3.05 to 3.74 Å and 1 Tl at 3.76 Å [2 more S at 4.15 to 4.19 Å]. Ta1 and Ta2 have 7 S at 2.29 to 2.75 Å [distorted TaS₇ pentagonal bipyramid]. S1 has 1 S at 2.08 Å, 1 Ta at 2.43 Å (S–S–Ta 67°) and 3 Tl (1 at 3.25, 1 at 3.64 and 1 at 3.69 Å). S2, S3 and S8 have 1 S at 2.08 to 2.10 Å, 1 Ta at 2.42 to 2.47 Å (S–S–Ta 64 to 67°) and 3 Tl at 3.08 to 3.59 Å. S4 has 1 S at 2.08 Å, 2 Ta at 2.51 and 2.75 Å and 2 Tl at 3.20 and 3.36 Å. S5 has 1 S at 2.10 Å, 1 Ta at 2.43 Å (S–S–Ta 65°) and 1 Tl at 3.51 Å. S6 has 1 Ta at 2.29 Å and 4 Tl (3 at 2.99 to 3.15 and 1 at 3.54 Å). S7 has 1 S at 2.08 Å, 2 Ta at 2.49 and 2.72 Å and 3 Tl (1 at 3.43, 1 at 3.49 and 1 at 3.60 Å). S9 has 1 S at 2.10 Å, 1 Ta at 2.44 Å (S–S–Ta 65°) and 2 Tl at 3.12 and 3.37 Å. S10 has 2 Ta at 2.48 and 2.49 Å (86° apart) and 2 Tl at 3.02 and 3.05 Å. S11 has 1 Ta at 2.30 Å and 4 Tl at 2.97 to 3.21 Å. The shortest Ta–Ta distance is 3.40 Å and Tl–Ta 3.74 Å.", "Formation energy: −0.578 eV per atom, from hcp Tl (space group P6_3/mmc), bcc Ta (space group Im-3m) and orthorhombic S₈ (space group Fddd).", "Magnetism: no moments survive from a start with parallel spins.", "Band gap (MS2): 1.66 eV, indirect, from a point near k = (−0.15, 0.23, 0.06) to a point near k = (−0.23, 0.43, 0.49). At their nearest, the two edges' k-points lie 0.23 Å⁻¹ apart. The least direct gap is 1.71 eV, at a point near k = (0.17, −0.13, 0.06). Spin–orbit coupling, which is left out, may narrow this gap. In our tests on 202 insulators with thallium, pooled over methods from PBE and r²SCAN to hybrids and G₀W₀, it took 0.15 eV off the gap in the median, and up to 1.0. Here k is in the reciprocal axes of the conventional cell."]}, "run_times": {"this_calculation": ["The learned potential PET-MAD, first guess at the structure, which DFT may not use (34 atoms): 15 s on 4 vCPUs (Intel Xeon).", "VASP, MS2 single point (34 atoms, 8 k-points, spin-polarised, light settings): 22 min on 16 vCPUs (AMD EPYC).", "The learned potential PET-OMat, finite-difference Hessian to precondition DFT's relaxation, 2 runs (34 atoms): 12 to 16 s each on 4 vCPUs.", "VASP, MS2 relaxation (34 atoms, 8 k-points, 7 steps): 37 min on 16 vCPUs (AMD EPYC).", "VASP, MS2 relaxation (34 atoms, 24 k-points, 3 steps): 19 min on 32 vCPUs (AMD EPYC).", "VASP, MS2 single point with band energies (34 atoms, 18 k-points, bands at 188 k-points): 2.8 h on 16 vCPUs (Intel Xeon).", "Together these used 72 vCPU-hours."]}}